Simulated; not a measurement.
{"formula": "FeSO4·2H2O", "space_group": "Pccn", "property": "orbital make-up of the electronic states", "method": {"name": "r²SCAN+U (U = 2.5 eV on Fe), with Löwdin's projections of the states", "program": "our DFT code", "known_error": "In our tests on eleven compounds of Cr to Ni, VASP's U, which acts on other orbitals than our DFT code's, gave the d states 1 to 9 points more of the valence edge, in one made the lowest empty state another band's, and moved the d states' centre up by up to 0.4 eV and the anion's p down by up to 0.6 in the five where those were compared, while another choice of orbitals often changes a share by 10 to 60% of itself."}, "notes": ["Our DFT code projects the states on free atoms' orbitals, made orthogonal by Löwdin's method, and our own script averages over energy, so counts and shares are approximate.", "A shell's centre is the mean energy of the middle 80% of its filled states, over all its element's atoms, and its marks are the means around their 10% and 90% points. Its count includes its share of the bonds, so a formally empty shell has one too.", "What a shell has below the lowest energy that is counted, as in the 2s bands of N, O and F, is left out, so its count can be short.", "Energies are from the valence-band top, and states are counted down to −12 eV. A shell may have gaps between its marks, so its centre is a mean and needn't be a level. Weight in a distant band can pull a mark far out, and the centre too.", "The U lowers the filled states of the shell that it acts on and raises the empty ones, so these figures depend on its size.", "The shares of the highest filled and the lowest empty state are means over any states that are degenerate with them. Those within 0.3 eV can differ, since a flatter band nearby can outweigh that state.", "The rest of the states lies in shells that aren't named, such as most elements' outer s, or in no orbital, as between the atoms. Most metals' empty p shells aren't projected on, so their neighbours' counts and shares take in part of that weight.", "The remaining notes are on the crystal's structure and ground state.", "In our tests on oxides, the gap in r²SCAN with a U missed measured ones by 0.5 eV on average, and was about as often too wide as too narrow.", "r²SCAN+U can choose the wrong magnetic order, or give one to a crystal that really has none."], "caution": "The crystal's structure or ground state is in some doubt; see the notes after the results.", "structure": {"cell": {"a": 5.879, "b": 8.548, "c": 8.866}, "sites": [["Fe", "4a", 0, 0, 0], ["H", "8e", 0.0865, 0.6467, 0.0028], ["H", "8e", 0.1358, 0.5937, 0.1699], ["S", "4c", 0.25, 0.25, 0.2318], ["O", "8e", 0.0508, 0.2071, 0.1359], ["O", "8e", 0.1896, 0.1137, 0.8251], ["O", "8e", 0.1894, 0.5879, 0.0671]], "relaxed_in": "r²SCAN+U (U = 2.5 eV on Fe)", "starting_structure": "a calculated one from the Materials Cloud three-dimensional crystals database, as copied in the data set Massive Atomic Diversity"}, "values": {"filled_shells": {"Fe 3d": {"electrons_per_atom": 6.2, "centre_eV": -3.09, "lower_mark_eV": -6.2, "upper_mark_eV": -0.2}, "H 1s": {"electrons_per_atom": 0.3, "centre_eV": -8.75, "lower_mark_eV": -9.5, "upper_mark_eV": -5.8}, "S 3p": {"electrons_per_atom": 1.2, "centre_eV": -7.82, "lower_mark_eV": -8.7, "upper_mark_eV": -4.8}, "O 2p": {"electrons_per_atom": 5.0, "centre_eV": -4.93, "lower_mark_eV": -8.9, "upper_mark_eV": -2.1}}, "shares_within_0.3_eV_of_the_valence_band_top_percent": {"Fe 3d": 94, "O 2p": 4, "H 1s": 1, "the rest": 1}, "shares_within_0.3_eV_of_the_conduction_band_bottom_percent": {"Fe 3d": 94, "O 2p": 3, "S 3p": 1, "the rest": 2}, "shares_of_the_highest_filled_state_percent": {"Fe 3d": 93, "O 2p": 5, "H 1s": 1, "the rest": 1}, "shares_of_the_lowest_empty_state_percent": {"Fe 3d": 93, "O 2p": 3, "S 3p": 1, "the rest": 2}}, "ground_state": {"method": "r²SCAN+U", "program": "our DFT code", "energy_above_hull_meV_per_atom": 21, "magnetic_order": "antiferromagnetic"}, "notes_on_the_results": {"notes": ["The remaining notes are on the crystal's structure and ground state.", "The electrons with a U may settle in several states, and this is the lowest that a search found in this cell."]}, "run_times": {"this_property": ["Our DFT code, r²SCAN+U single point with density of states (48 atoms, 45 k-points, 490-point k-mesh for the density of states, spin-polarised): 4.0 min on 16 vCPUs (AMD EPYC)."]}}